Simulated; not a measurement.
{"formula": "K3PaF8", "space_group": "I4/mmm", "property": "effective masses", "method": {"name": "r²SCAN without spin–orbit coupling or phonons, as the bare bands' conductivity masses, averaged over each edge's carriers at 300 K", "program": "The DFT code and BoltzTraP2 26.3.1"}, "notes": ["A carrier's mass is the harmonic mean over directions.", "The distance to the next band is the least at one k-point, among the states within 0.1 eV of the edge.", "Values are capped at 50 mₑ. A heavier mass is only rough, and the interpolation's noise can make it far too light.", "In reality an actinide's 5f bands are much changed by spin–orbit coupling and by correlation, which are left out, so the figures for any edge that is made of them are only a rough guide.", "Coordinates of k are in the reciprocal axes of the conventional cell.", "The remaining notes are on the crystal's structure and ground state.", "Few compounds of Pa have been made, so a missing competing phase is likelier than usual.", "Where empty 5f levels set the gap, that in r²SCAN can be far narrower than a hybrid functional's, and we haven't tested it against measurement.", "With spin–orbit coupling a gap in r²SCAN is usually too narrow, so it needn't be nearer the real one than the gap without."], "caution": "Some of these results are doubtful; see the notes after them.", "structure": {"cell": {"a": 5.924, "c": 11.754}, "sites": [["K", "2a", 0, 0, 0], ["K", "4d", 0, 0.5, 0.25], ["Pa", "2b", 0, 0, 0.5], ["F", "16m", 0.2157, 0.2157, 0.3911]], "relaxed_in": "r²SCAN", "starting_structure": "a calculated one from the Alexandria database"}, "values": {"electron_mass_mₑ": "over 50", "electron_masses_by_direction_mₑ": {"in the ab plane": "over 50", "along c": "over 50"}, "electron_density_of_states_mass_mₑ": "over 50", "conduction_bottom_at": "Γ", "distance_to_the_next_conduction_band_eV": 0.0, "hole_mass_mₑ": 13, "hole_masses_by_direction_mₑ": {"in the ab plane": 10, "along c": 40}, "hole_density_of_states_mass_mₑ": 12, "effective_density_of_valence_states_at_300_K_per_cm3": 1.1e+21, "valence_top_at": "zone-boundary point k = (0, 0, 1)", "distance_to_the_next_valence_band_eV": 0.0}, "ground_state": {"method": "r²SCAN", "program": "dft", "energy_above_hull_meV_per_atom": 0, "magnetic_order": "none"}, "notes_on_the_results": {"notes": ["Electrons, whose edge lies at Γ: 210 mₑ in the ab plane and 540 along c, with a harmonic mean of 270. Their density-of-states mass, with all bands and valleys, is 68 mₑ. At the edge's own wavevector, the next band lies 0.03 eV higher. Among the states within 0.1 eV of the edge, that vertical distance falls to zero.", "With spin–orbit coupling the conduction bottom is at the zone-boundary point k = (0.5, 0, 0.5), so the electrons' masses may differ from these."], "on_the_method": {"known_error": "We have no test on bands as narrow as its electrons' and holes', whose masses depend strongly on the functional, and whose real carriers often hop as small polarons."}}, "run_times": {"this_property": ["r²SCAN single point with band energies (12 atoms, 75 k-points, bands at 30 k-points): 14 s on 4 vCPUs (Intel Xeon).", "r²SCAN single point with band energies, 3 runs (12 atoms, 75 k-points): from 16 s (bands at 125 k-points) to 27 s (bands at 320 k-points) on 16 vCPUs (Intel Xeon), summing to 64 s.", "BoltzTraP2, band interpolation and Boltzmann transport (12 atoms, 11 bands, 119 irreducible k-points): 6 s on 4 vCPUs (Intel Xeon).", "Together these used 18 vCPU-minutes."]}}